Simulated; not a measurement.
{"material": "AlN with Ca on 16.7% of the cation sites and Si on 16.7% of the cation sites, as a (0001) film at +2% biaxial strain", "wanted": "its permittivity, stiffness and piezoelectric constants", "series": ["AlN with 8 X on cation sites and 8 Si on cation sites, in a cell of 48 formula units, as a film at +2% strain: the element X changes", "AlN with 8 Ca on cation sites and 8 X on cation sites, in a cell of 48 formula units, as a film at +2% strain: the element X changes", "AlN with n Ca on cation sites and n Si on cation sites, in a cell of 48 formula units, as a film at +2% strain: the number n changes", "AlN with 8 Ca on cation sites and 8 Si on cation sites, in a cell of 48 formula units, as a film: the strain changes"], "method": "Plane-wave PAW DFT in our DFT code, at 0 K, in a neutral periodic cell of 48 formula units, Al32Ca8Si8N48, with a smooth cutoff centred at 570 eV (510 in HSE06). Structures were searched with the learned potential PET-MAD, and relaxed on the forces of r²SCAN+rVV10. The cations are in one fixed quasi-random arrangement. The film is a bulk cell with no surfaces, whose plane is held at this strain from the same composition's stress-free wurtzite phase (positive is tensile). Its height is free. Values in r²SCAN, PBEsol and LDA are each relaxed again in that functional, on its own lattice. Gaps are between the last filled and the first empty level on four k-points that include Γ, after a search for lower electronic states, and HSE06's are on the r²SCAN+rVV10 structures. Optical permittivities and Born charges are by perturbation theory, on k-points that our DFT code refines. The ions' harmonic response, the stiffness and the Berry phases are by finite differences on the k-point (¼, ¼, ¼).", "definitions": "Permittivities are relative and at fixed strain, stiffnesses are at fixed field, and piezoelectric constants are the proper ones. All are those of one domain, with no part from moving walls, hopping defects or a change of phase. Axis 3 is c, from a cation to the anion that it bonds along c, and the tensors are averaged about it. d33f = e33/C33 and e31f = e31 − e33·C13/C33 are a clamped film's, kt² = e33²/(e33² + ε₀·ε33·C33), and the sound speed is the longitudinal one at open circuit. Stiffnesses are the slopes of the stress in the strained state, and C13 is that of σ3. The effective polar frequency is that at which one vibration with all the Born charges' strength would give the ions' part of the permittivity. The shifts are means along axis 3, for a field or a strain along it, and linearity is tested only there. Coordinations are Hoppe's effective ones.", "known_errors": ["Mean errors of r²SCAN+rVV10 against measurements at room temperature, with marks that were set beforehand: undoped wurtzites' stiffness, 5% on 15 values (mark 10%); undoped wurtzites' piezoelectric constants, 17% on 6 values (mark 20%); undoped wurtzites' static permittivity, 8% on 5 values (mark 15%); AlScN's stiffness, 5% on 14 values (mark 10%) and 8% on 6 changes with doping (mark 50%); AlScN's piezoelectric constants e, 10% on 11 values (mark 20%) and 22% on 2 changes with doping (mark 50%); AlScN's piezoelectric constants d, 13% on 7 values (mark 30%); d33 in wurtzite alloys other than AlScN, 57% on 4 values (mark 30%), which misses; their gain in d33, 37% on 6 changes with doping (mark 50%); AlN alloys' coupling, 36% on 7 values (mark 30%) and 65% on 2 changes with doping (mark 50%), which misses; AlN alloys' sound speed, 6% on 5 values (mark 7%) and 20% on 3 changes with doping (mark 50%); AlN alloys' static permittivity, 19% on 8 values (mark 20%); wurtzites' optical permittivity, 12% on 11 values (mark 10%) and 37% on 5 changes with doping (mark 50%), which misses.", "For AlN and its alloys alone, the sizes were off by these amounts: static permittivity −35 to +15% (9 values); constants e −13 to +24% (14 values); constants d −22 to +28% (9 values); coupling −4 to +94% (7 values); stiffness −16 to +14% (19 values); optical permittivity −6 to −3% (3 values).", "Most alloys' measured values are films' or resonators', and laboratories differ by up to about half, so that error may not all be the method's. Strained films, GaN's piezoelectric constants and hosts other than AlN, GaN and ZnO weren't checked against measurements.", "Against denser k-meshes, in three alloys, the semilocal permittivities, stiffnesses and e33 moved by 0.2% at most, and the shears' e by under 2%.", "In 8 polar cells VASP, along our DFT code's patterns of shifts, differed on average by 12.6% in the ions' part of ε33, 1.2% in e33 and 0.3% in C33.", "In 12 nitride alloys, the standard deviation between two or three quasi-random arrangements was 0 to 8% in e33, 1 to 12% in d33f and 0 to 5% in ε33."], "phases": {"wurtzite": {"static_permittivity_33": {"r²SCAN+rVV10": 10.73, "r²SCAN": 10.87, "PBEsol": 11.51, "LDA": 11.16}, "static_permittivity_11": {"r²SCAN+rVV10": 9.71, "r²SCAN": 9.79, "PBEsol": 10.28, "LDA": 10.0}, "optical_permittivity_33": {"r²SCAN+rVV10": 4.61, "r²SCAN": 4.59, "PBEsol": 5.05, "LDA": 4.96}, "optical_permittivity_11": {"r²SCAN+rVV10": 4.54, "r²SCAN": 4.53, "PBEsol": 4.96, "LDA": 4.87}, "e33_C_per_m2": {"r²SCAN+rVV10": 1.48, "r²SCAN": 1.38, "PBEsol": 1.62, "LDA": 1.73}, "e31_C_per_m2": {"r²SCAN+rVV10": -0.41, "r²SCAN": -0.38, "PBEsol": -0.45, "LDA": -0.48}, "e15_C_per_m2": {"r²SCAN+rVV10": -0.21, "r²SCAN": -0.18, "PBEsol": -0.23, "LDA": -0.26}, "d33f_pm_per_V": {"r²SCAN+rVV10": 5.56, "r²SCAN": 5.22, "PBEsol": 6.66, "LDA": 6.78}, "e31f_C_per_m2": {"r²SCAN+rVV10": -0.95, "r²SCAN": -0.88, "PBEsol": -1.1, "LDA": -1.19}, "thickness_coupling_kt2_percent": {"r²SCAN+rVV10": 8.0, "r²SCAN": 7.0, "PBEsol": 9.6, "LDA": 10.6}, "C33_GPa": {"r²SCAN+rVV10": 266, "r²SCAN": 263, "PBEsol": 243, "LDA": 255}, "C11_GPa": {"r²SCAN+rVV10": 284, "r²SCAN": 281, "PBEsol": 267, "LDA": 281}, "C12_GPa": {"r²SCAN+rVV10": 107, "r²SCAN": 104, "PBEsol": 104, "LDA": 111}, "C13_GPa": {"r²SCAN+rVV10": 99, "r²SCAN": 96, "PBEsol": 98, "LDA": 105}, "C44_GPa": {"r²SCAN+rVV10": 100, "r²SCAN": 100, "PBEsol": 93, "LDA": 97}, "sound_speed_along_c_km_per_s": {"r²SCAN+rVV10": 9.57, "r²SCAN": 9.5, "PBEsol": 9.24, "LDA": 9.41}, "gap_eV": {"r²SCAN+rVV10": 2.74, "r²SCAN": 2.74, "PBEsol": 2.2, "LDA": 2.4, "HSE06": 3.5}, "lattice_constants_A": {"r²SCAN+rVV10": [3.244, 5.006], "r²SCAN": [3.249, 5.017], "PBEsol": [3.251, 5.004], "LDA": [3.225, 4.958]}, "what_explains_them_in_r²SCAN+rVV10": {"c_over_a": 1.543, "mean_u": 0.3891, "least_and_most_buckling_of_a_column_A": [0.13, 0.73], "volume_per_cation_site_A3": 22.82, "density_g_per_cm3": 3.155, "by_element": {"Al": {"coordination": 3.8, "bond_A": 1.909, "bader_charge_e": 2.49, "born_charge_11_33_e": [2.6, 2.72], "shift_against_N_pm_per_MV_per_cm": 0.3, "shift_against_N_pm_per_percent_of_strain": 0.89}, "Ca": {"coordination": 4.1, "bond_A": 2.277, "bader_charge_e": 1.44, "born_charge_11_33_e": [2.17, 2.22], "shift_against_N_pm_per_MV_per_cm": 0.33, "shift_against_N_pm_per_percent_of_strain": 1.97}, "Si": {"coordination": 3.8, "bond_A": 1.783, "bader_charge_e": 3.11, "born_charge_11_33_e": [3.11, 3.14], "shift_against_N_pm_per_MV_per_cm": 0.2, "shift_against_N_pm_per_percent_of_strain": 0.54}, "N": {"coordination": 3.3, "bond_A": 1.884, "bader_charge_e": -2.42, "born_charge_11_33_e": [-2.61, -2.71]}}, "mean_stress_in_the_plane_GPa": 6.9, "effective_polar_frequency_11_33_per_cm": [555, 528], "ions'_part_of_the_permittivity_33": {"linear": 6.12, "between fields of ±1 MV/cm": 6.12}, "with_the_ions_clamped": {"e33_C_per_m2": -0.38, "C33_GPa": 403}, "ions'_part_of_e33_C_per_m2": {"linear": 1.86, "between strains of ±0.5%": 1.86}}}}, "changes": {"from": "AlN with Ca on 16.7% of the cation sites and Si on 16.7% of the cation sites, as a (0001) film at 0% biaxial strain", "the wurtzite phase's static permittivity along c": {"r²SCAN+rVV10": -0.15, "r²SCAN": -0.39, "PBEsol": 0.01, "LDA": 0.08, "methods_agree_on_the_sign": "no"}, "the wurtzite phase's e33, in C/m²": {"r²SCAN+rVV10": 0.44, "r²SCAN": 0.52, "PBEsol": 0.43, "LDA": 0.4, "methods_agree_on_the_sign": "yes"}, "the wurtzite phase's d33 with its plane clamped, in pm/V": {"r²SCAN+rVV10": 2.06, "r²SCAN": 2.27, "PBEsol": 2.35, "LDA": 2.24, "methods_agree_on_the_sign": "yes"}, "the wurtzite phase's thickness coupling kt², in %": {"r²SCAN+rVV10": 4.4, "r²SCAN": 4.5, "PBEsol": 4.8, "LDA": 4.8, "methods_agree_on_the_sign": "yes"}, "the wurtzite phase's C33, in GPa": {"r²SCAN+rVV10": -31, "r²SCAN": -27, "PBEsol": -33, "LDA": -37, "methods_agree_on_the_sign": "yes"}}, "r²SCAN+rVV10_structure_of_the_wurtzite_phase": {"cell_A": [[9.733, 0.0, 0.0], [0.0, 11.238, 0.0], [0.0, 0.0, 10.013]], "fractional_positions": {"Al": "0.9973 0.9979 0.0011; 0.1732 0.2459 0.0019; 0.0044 0.1572 0.2489; 0.9981 0.9973 0.5004; 0.1642 0.2570 0.5031; 0.9988 0.1692 0.7496; 0.1593 0.4189 0.7417; 0.9857 0.6667 0.2522; 0.1628 0.9117 0.2492; 0.0013 0.5007 0.5053; 0.9974 0.6630 0.7479; 0.1531 0.9054 0.7515; 0.3324 0.1601 0.2541; 0.4996 0.4228 0.2472; 0.5022 0.2565 0.4943; 0.3302 0.5048 0.0164; 0.4981 0.7313 0.0039; 0.5108 0.9185 0.2574; 0.5210 0.7530 0.4965; 0.5138 0.9013 0.7523; 0.8400 0.2601 0.9964; 0.6698 0.1691 0.2546; 0.6706 0.0037 0.5036; 0.8372 0.2474 0.4993; 0.6704 0.1783 0.7435; 0.8409 0.4182 0.7448; 0.6684 0.4955 0.0080; 0.8269 0.9188 0.2619; 0.6696 0.5003 0.4983; 0.8327 0.7536 0.5094; 0.6744 0.6613 0.7464; 0.8383 0.9271 0.7459", "Ca": "0.1601 0.4077 0.2377; 0.3334 0.9884 0.9844; 0.3319 0.9910 0.4929; 0.3372 0.1600 0.7351; 0.5072 0.4221 0.7589; 0.3352 0.6899 0.7445; 0.6596 0.0181 0.9862; 0.8231 0.7569 0.9815", "Si": "0.9998 0.4994 0.0006; 0.1652 0.7356 0.0067; 0.1438 0.7480 0.4974; 0.5009 0.2652 0.0139; 0.3345 0.6635 0.2570; 0.3221 0.4965 0.5059; 0.8322 0.4197 0.2504; 0.6707 0.6656 0.2603", "N": "0.9947 0.9919 0.1944; 0.1670 0.2162 0.1842; 0.0013 0.1648 0.4387; 0.1677 0.4261 0.4577; 0.0075 0.0062 0.6878; 0.1416 0.2629 0.6889; 0.0053 0.1687 0.9435; 0.1568 0.4204 0.9645; 0.9636 0.5100 0.1775; 0.1699 0.7365 0.1913; 0.9987 0.6628 0.4414; 0.1353 0.8885 0.4315; 0.9986 0.5028 0.6930; 0.1309 0.7547 0.6666; 0.0283 0.6448 0.9434; 0.1361 0.8778 0.9469; 0.3359 0.9887 0.2262; 0.5055 0.2527 0.1965; 0.3312 0.1936 0.4400; 0.4890 0.4332 0.4431; 0.3313 0.9543 0.7251; 0.5244 0.2474 0.6700; 0.3536 0.1987 0.9596; 0.4958 0.4192 0.9945; 0.3488 0.5201 0.2037; 0.5040 0.7338 0.2086; 0.3141 0.6651 0.4390; 0.5315 0.9048 0.4385; 0.3122 0.4985 0.6749; 0.5385 0.7512 0.6732; 0.3199 0.6652 0.9725; 0.5158 0.8762 0.9364; 0.6712 0.0063 0.2129; 0.8361 0.2680 0.1920; 0.6732 0.1728 0.4398; 0.8395 0.4171 0.4272; 0.6692 0.0078 0.6974; 0.8387 0.2539 0.6906; 0.6597 0.2194 0.9384; 0.8487 0.4268 0.9421; 0.6782 0.5052 0.2059; 0.8166 0.7482 0.2162; 0.6737 0.6607 0.4339; 0.8347 0.9168 0.4540; 0.7004 0.5091 0.6766; 0.8374 0.7519 0.7040; 0.6375 0.6375 0.9309; 0.8492 0.9407 0.9240"}}, "run_times": ["one phase's search with PET-MAD, and its r²SCAN+rVV10 relaxations in our DFT code, 2 runs (96 atoms): 177 to 257 s each on 8 vCPUs (AMD EPYC).", "one phase's r²SCAN+rVV10 relaxations in our DFT code as a clamped film, with starts and steps from PET-MAD (96 atoms): 279 s on 8 vCPUs (Intel Xeon).", "r²SCAN+rVV10 relaxations and responses to fields and strains, for 1 phase, in our DFT code (96 atoms): 982 s on 16 vCPUs (Intel Xeon).", "the phases relaxed again in r²SCAN, in our DFT code, with steps from PET-MAD (96 atoms): 71 s on 8 vCPUs (Intel Xeon).", "r²SCAN relaxations and responses to fields and strains, for 1 phase, in our DFT code (96 atoms): 876 s on 16 vCPUs (Intel Xeon).", "the phases relaxed again in PBEsol, in our DFT code, with steps from PET-MAD (96 atoms): 107 s on 8 vCPUs (Intel Xeon).", "PBEsol relaxations and responses to fields and strains, for 1 phase, in our DFT code (96 atoms): 1,299 s on 16 vCPUs (Intel Xeon).", "the phases relaxed again in LDA, in our DFT code, with steps from PET-MAD (96 atoms): 74 s on 8 vCPUs (Intel Xeon).", "LDA relaxations and responses to fields and strains, for 1 phase, in our DFT code (96 atoms): 434 s on 16 vCPUs (Intel Xeon).", "HSE06 single points in our DFT code, with a search for lower electronic states (96 atoms): 153 s on 16 vCPUs (Intel Xeon)."]}